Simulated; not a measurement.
{"formula": "AgCd2InSe4", "space_group": "I-42m", "property": "relaxed structure and formation energy", "method": {"name": "r²SCAN+rVV10", "program": "dft", "known_error": "On compounds with a large volume per atom in our tests, it missed measured formation enthalpies by 0.06 eV per atom and volumes by 1.7% on average. Its competing phases and elements may have used one too. Put on one zero, their energies agreed within 0.13 meV per atom in nine of ten, but about one magnetic run in fifty ended in another state."}, "notes": ["A learned potential took the relaxation's first steps, and DFT finished it. No distortion of lower symmetry was looked for, except any that an order of spins or orbitals brings, so the crystal may be unstable against one.", "The hull is built from a list of measured and predicted phases of these elements, in the same method. Most of those were relaxed by a learned potential and then loosely by DFT, which in a few left the potential's cell as it was.", "In our tests the cohesive energies of 22 transition metals missed by 0.4 eV per atom on average, and a compound carries its elements' errors in proportion.", "The formation energy is relative to fcc Ag, hcp Cd, fcc In and trigonal Se.", "Our list of phases has no other structure of this formula, so none was compared.", "r²SCAN+rVV10 puts Cu's and Ag's filled d levels too high, so such a compound's gap is typically 0.6 to 1.1 eV too narrow, and can close."], "caution": "Some of these results are doubtful; see the notes after them.", "values": {"formation_energy_eV_per_atom": -0.611, "energy_above_hull_meV_per_atom": 1, "cohesive_energy_eV_per_atom": 3.02, "band_gap_eV": 0.64, "gap_is_direct": true, "least_direct_gap_eV": 0.64, "density_g_per_cm3": 5.66, "volume_Å3_per_atom": 28.0, "magnetic_order": "none", "dimensions_of_bonding": 3, "is_polar": false, "nearest_neighbours_Å": {"In–Se": 2.59, "Ag–Se": 2.64, "Cd–Se": 2.64}, "neighbours": {"Ag": "4 Se at 2.64 Å [AgSe₄ tetrahedron]", "Cd": "4 Se at 2.64 Å [CdSe₄ tetrahedron]", "In": "4 Se at 2.59 Å [InSe₄ tetrahedron]", "Se": "1 In at 2.59 Å, 1 Ag at 2.64 Å and 2 Cd at 2.64 Å"}, "lowest_mixture_of_other_formulas": [{"formula": "CdSe", "space_group": "P6_3mc", "share_of_atoms": 0.5, "formation_energy_eV_per_atom": -0.726, "structure_is_from": "the Materials Project"}, {"formula": "AgInSe2", "space_group": "I-42d", "share_of_atoms": 0.5, "formation_energy_eV_per_atom": -0.499, "structure_is_from": "the Materials Project"}], "energy_above_that_mixture_meV_per_atom": 1}, "structure": {"cell": {"a": 6.115, "c": 11.978}, "sites": [["Ag", "2a", 0, 0, 0], ["Cd", "4d", 0, 0.5, 0.25], ["In", "2b", 0, 0, 0.5], ["Se", "8i", 0.2468, 0.2468, 0.3769]], "relaxed_in": "r²SCAN+rVV10", "before_relaxation": {"source": "a calculated one from the Alexandria database", "space_group": "I-42m", "cell": {"a": 6.203, "c": 12.199}, "sites": [["Ag", "2a", 0, 0, 0], ["Cd", "4d", 0, 0.5, 0.25], ["In", "2b", 0, 0, 0.5], ["Se", "8i", 0.2473, 0.2473, 0.3772]]}}, "notes_on_the_results": {"notes": ["With a gap as narrow as this crystal's, r²SCAN+rVV10 can put the wrong valley lowest, as it does in Ge.", "Through its 4 Se, Ag shares corners with 8 Cd and 4 In. Through its 4 Se, Cd shares corners with 4 Ag, 4 Cd (Cd–Se–Cd 110°) and 4 In. Through its 4 Se, In shares corners with 4 Ag and 8 Cd.", "The relaxed crystal is itself among the listed phases, one from Alexandria.", "No moments survive from a start with parallel spins.", "The band gap is direct, at Γ."]}, "run_times": {"relaxation_and_ground_state": ["The learned potential PET-MAD, first guess at the structure, which DFT may not use (8 atoms): 13 s on 4 vCPUs (AMD EPYC).", "r²SCAN+rVV10 single point, 2 runs (8 atoms): 8 s (36 k-points, spin-polarised) and 9 s (6×6×6 k-mesh) on 4 vCPUs (AMD EPYC 9R45).", "r²SCAN+rVV10 single point (8 atoms, 200 k-points): 6 s on 16 vCPUs (AMD EPYC).", "r²SCAN+rVV10 relaxation (8 atoms, 75 k-points, 5 steps): 9 s on 4 vCPUs (AMD EPYC 9R45).", "r²SCAN+rVV10 single point with band energies, 2 runs (8 atoms, 5×5×5 k-mesh): 23 s (bands at 70 k-points) and 32 s (bands at 3 k-points) on 4 vCPUs.", "Together these used 7.9 vCPU-minutes."]}}